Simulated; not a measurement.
{"formula": "Pr5Sn4", "space_group": "Pnma", "property": "Bader charges", "method": {"name": "r²SCAN, with Bader's analysis of the density", "program": "our DFT code", "known_error": "In our tests on ten compounds of lanthanides with 4f in the core, our DFT code's charge on the lanthanide was 0.03 to 0.08 e higher than VASP's, and no other element's differed by more."}, "notes": ["Sites are numbered by element in the order of the structure's list, and are given only where an element's atoms differ by 0.05 e or more.", "A Bader charge is not an oxidation state: in a salt it's usually smaller, and in an alloy it also counts how the atoms share the space.", "Our own script averages the atoms' charges, and gives any maximum of the density on a bond between two like atoms of a non-metal or metalloid to those atoms.", "Electrons between the atoms, as in an electride, count as an atom's unless the density has a maximum there.", "The values leave out spin–orbit coupling.", "The remaining notes are on the crystal's structure and ground state.", "Pr is calculated as trivalent, with its 4f electrons held in the core, so their moment and levels are left out. Its PAW file is pslibrary's, regenerated with an added f projector that was set by agreement with VASP.", "The ground state's values with spin–orbit coupling are our DFT code's without it, plus the changes that VASP finds in r²SCAN, since our DFT code can't add it with our PAW files that hold 4f electrons in the core."], "caution": "The crystal's structure or ground state is in some doubt; see the notes after the results.", "structure": {"cell": {"a": 8.428, "b": 16.118, "c": 8.513}, "sites": [["Pr", "4c", 0.2137, 0.25, 0.0029], ["Pr", "8d", 0.0334, 0.1024, 0.6778], ["Pr", "8d", 0.1155, 0.6169, 0.8383], ["Sn", "4c", 0.0861, 0.25, 0.3848], ["Sn", "4c", 0.3356, 0.25, 0.6374], ["Sn", "8d", 0.2239, 0.044, 0.029]], "relaxed_in": "r²SCAN", "starting_structure": "a calculated one from the Materials Project"}, "values": {"mean_charges_e": {"Pr": 1.36, "Sn": -1.7}, "charges_of_unlike_sites_e": {"Pr1": 1.29, "Pr2": 1.41, "Pr3": 1.34, "Sn1": -1.59, "Sn2": -1.62, "Sn3": -1.8}, "mean_basin_volumes_Å3": {"Pr": 24.7, "Sn": 41.3}}, "ground_state": {"method": "r²SCAN", "program": "our DFT code", "energy_above_hull_meV_per_atom": 3, "magnetic_order_without_4f_moments": "ferromagnetic", "kind_of_order_is_decided_in_this_method": false}, "notes_on_the_results": {"notes": ["The remaining notes are on the crystal's structure and ground state.", "An estimate puts this formula's other structure higher. It rests on a stored DFT result in VASP's r²SCAN, shifted by a fit to the scale of our DFT code's r²SCAN. Only the shift depends on a structure that a learned potential relaxed.", "The magnetic order is undecided, since a rougher run with opposed spins, which are slight within the atomic spheres, ended near or below parallel spins and wasn't followed up. DFT often gives a metal weak moments, outside its 4f shells, that the real one lacks, so this one's may not be real. In the real crystal, ordered 4f spins can induce such weak moments, and set their order."]}, "run_times": {"this_property": ["Our DFT code, r²SCAN single point with Bader charges (36 atoms, 72 k-points, spin-polarised): 3.2 min on 16 vCPUs (AMD EPYC)."]}}